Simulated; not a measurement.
{"title": "Electromigration barriers: the Si adatom on PdSi(001)", "crystal": {"formula": "PdSi", "structure": "MnP type", "space group": "Pnma (62)", "r²SCAN conventional cell's edges in Å, and its angles": [5.583, 3.45, 6.13, 90.0, 90.0, 90.0]}, "face": "An ideal cut, bare and relaxed, with no search for a reconstruction or segregation. It has Si outermost. Of this plane's 4 ideal cuts it's the lowest in r²SCAN, at the exact composition. Those cuts are all between whole layers. A face with only part of its top layer wasn't among them, and can be lower.", "method": "Plane-wave PAW DFT, in a periodic slab of 156 atoms, 9.1 Å thick, with its lowest layers held, about 15 Å of vacuum and a dipole correction, at the perfect crystal's lattice at 0 K, with no spin–orbit coupling or zero-point energy. The learned potential PET-MAD proposed the starting structures, and gives none of the values. Structures and vibrations are r²SCAN's, without spin, with 0.25 eV of Gaussian smearing and k-points about 0.21 Å⁻¹ apart. Energies are single points on an interpolated mesh that is twice as fine, extrapolated from 0.15 eV of smearing to none, each with a search for lower electronic and magnetic states at 0.30 Å⁻¹. PBEsol and RPBE take those structures, scaled to their own volumes of the crystal. The smooth cutoff's middle is 390 eV in r²SCAN and 360 eV in the others. In our usual cell, of 78 sites, the defect came too near its own image, so the whole search was repeated in this wider one. Forms or routes that had seemed lower in a narrower cell were then tried in this one by DFT, where they fitted (in runs that aren't listed here). The runs below include every cell's, and our tests of size began from the usual cells. The chemical potentials come from a bulk cell of 96 sites. The vibrations of form 2, form 5, the saddle of hop 11 and the saddle of hop 14 were run separately, in 89 minutes on an H100, and aren't among its listed runs.", "lab_check": "This method missed its lab check. The main method differed from 11 measured barriers of a metal's own adatom, on faces of Al, Cu, Ir, Rh and W, by 22% on average (9 too high), and gave no value for 1 more. Our limit for passing is 20%. Vacancies, formation energies and compounds' faces are unchecked.", "our_tests": "In r²SCAN, on pure metals, larger slabs moved 47 defects' easiest barriers on average by 5% of their mean size (0.29 eV at most, and 8 by over 10%), their formation energies by 10% (0.22 eV, and 22), and 39 activation energies by 4% (0.28 eV, and 7). Denser k-points moved barriers and activation energies by under 1% on average, and δD's prefactor by up to twofold. Compounds' faces weren't tested so. A search can miss a lower form or route. ", "about": "As this defect travels it carries 1 Si atom with it. A migration barrier is the highest saddle of the lowest route found on which the defect advances without end, over the lowest form that has the same atoms, which needn't lie on that route. How much it carries depends on its number too, so the activation energy adds its formation energy, with atoms taken from or given to the bulk. That is an effective energy at 300 °C, with the chemical potentials that the bulk's single defects set at the exact composition. δD is its number per area in equilibrium, with its vibrations' entropy, times its diffusion coefficient and an atom's volume, on a terrace with no steps or thermal expansion. Neither δD nor the activation energy is given where it forms for under 0.15 eV in this slab, since a face with so cheap a defect wouldn't stay as it was cut. Rates are from classical harmonic transition-state theory, with the forms in equilibrium with each other, and are poor for barriers under about 0.15 eV. All methods use r²SCAN's vibrations of all the free atoms, in which any mode under 0.6 THz counts as that, but for a saddle's unstable one. Diffusion is that of a walk on the listed hops. A hop with no prefactor of its own takes that of r²SCAN's limiting one, and a form with no vibrations of its own takes the entropy of r²SCAN's lowest. The walk's count of parallel paths can be threefold off. The temperatures stand for a working chip, an accelerated test and the hottest step in making its wiring, at zero pressure. The current's force isn't calculated here. Lengths are in Å, volumes in Å³, charges in e and moments in μB. Bader charges are rough, and are left out where the program found their basins unstable. In r²SCAN the Si adatom on (001) rests at 0 K as Si vacancy and 2 × Si adatom, which is 0.21 eV lower, and its barrier counts from there.", "search": {"about": "The potential tried the extra atom's hops, alone and in exchange with a neighbour. The defect could have at most two further misplaced atoms or empty sites, within about 5 Å, and no deeper than 1.6 Å. That width left out its displaced neighbours. A second search, from another seed, went on from the first. It sought no saddle over 7 eV. r²SCAN screened the likely hops by single points, and refined the lowest routes by climbing-image elastic bands.", "on the potential": {"forms": 34, "elastic bands": 996}, "in r²SCAN": {"single points": 50, "relaxations": 24, "elastic bands": 32}}, "supercell": [[10.3501, -11.1664, 0.0], [10.3501, 11.1664, 0.0], [0.0, 0.0, 24.0]], "top layers of the clean face, in r²SCAN": {"Si": {"mean Bader charge": 0.24}, "Pd": {"mean Bader charge": -0.54}}, "forms, with energies over each method's lowest": [{"form": 1, "energy, eV": {"r²SCAN": 0.0, "PBEsol": 0.15, "RPBE": 0.07}, "in r²SCAN": {"parts": [{"part": "Si vacancy", "site's depth under the top": 0.0, "neighbours": {"Pd": "1 at 2.37, 1 at 2.57", "Si": "1 at 2.52, 1 at 2.73"}, "neighbours in the perfect cell": {"Pd": "1 at 2.46, 1 at 2.55", "Si": "2 at 2.48"}, "neighbours' mean Bader charges": {"Pd": -0.61, "Si": 0.38}}, {"part": "Si adatom", "height over the top": -0.14, "straight beneath": "Pd, 5.2 down", "neighbours": {"Si": "1 at 2.37, 1 at 2.46, 1 at 2.90", "Pd": "1 at 2.37, 1 at 2.46"}, "Bader charge": 0.31}, {"part": "Si adatom", "height over the top": 0.33, "straight beneath": "no atom", "neighbours": {"Si": "1 at 2.32, 1 at 2.35, 1 at 2.43", "Pd": "1 at 2.55, 1 at 2.73"}, "Bader charge": 0.03}], "the parts' distances from each other": [6.19, 9.4, 5.61], "other atoms far off any site, with that distance": [["Si", 1.74], ["Si", 1.15], ["Si", 0.95], ["Si", 0.88], ["Si", 0.8], ["Si", 0.8], ["Si", 0.69], ["Si", 0.66]], "structure": {"elements, in order": "Si36Pd36Si49Pd36", "positions": [[11.2126, -6.5655, 6.5], [11.2126, -9.3571, 8.6793], [12.9377, -7.3925, 9.5653], [4.3126, 4.6009, 6.5], [4.3126, 1.8093, 8.6793], [6.0376, 3.7739, 9.5653], [7.7626, -0.9823, 6.5], [7.7626, -3.7739, 8.6793], [9.4876, -1.8093, 9.5653], [7.7626, 4.6009, 6.5], [7.7626, 1.8093, 8.6793], [9.4876, 3.7739, 9.5653], [18.1127, -0.9823, 6.5], [7.7626, 7.3925, 8.6793], [9.4876, 9.3571, 9.5653], [11.2126, -0.9823, 6.5], [11.2126, -3.7739, 8.6793], [12.9377, -1.8093, 9.5653], [11.2126, 4.6009, 6.5], [11.2126, 1.8093, 8.6793], [12.9377, 3.7739, 9.5653], [11.2126, 10.1841, 6.5], [11.2126, 7.3925, 8.6793], [2.5875, -1.8093, 9.5653], [14.6627, -0.9823, 6.5], [14.6627, -3.7739, 8.6793], [16.3877, -1.8093, 9.5653], [14.6627, 4.6009, 6.5], [14.6627, 1.8093, 8.6793], [16.3877, 3.7739, 9.5653], [4.3126, -0.9823, 6.5], [4.3126, -3.7739, 8.6793], [6.0376, -1.8093, 9.5653], [7.7626, -6.5655, 6.5], [18.1127, 1.8093, 8.6793], [9.4876, -7.3925, 9.5653], [12.9377, -8.3583, 7.2284], [2.5875, 0.0165, 7.9509], [0.8625, -0.0165, 10.2937], [6.0376, 2.8081, 7.2284], [6.0376, 0.0165, 7.9509], [4.3126, -0.0165, 10.2937], [9.4876, -2.7751, 7.2284], [9.4876, -5.5667, 7.9509], [7.7626, -5.5997, 10.2937], [9.4876, 2.8081, 7.2284], [9.4876, 0.0165, 7.9509], [7.7626, -0.0165, 10.2937], [9.4876, 8.3913, 7.2284], [9.4876, 5.5997, 7.9509], [7.7626, 5.5667, 10.2937], [12.9377, -2.7751, 7.2284], [12.9377, -5.5667, 7.9509], [11.2126, -5.5997, 10.2937], [12.9377, 2.8081, 7.2284], [12.9377, 0.0165, 7.9509], [11.2126, -0.0165, 10.2937], [2.5875, -2.7751, 7.2284], [12.9377, 5.5997, 7.9509], [11.2126, 5.5667, 10.2937], [16.3877, -2.7751, 7.2284], [6.0376, 5.5997, 7.9509], [14.6627, -5.5997, 10.2937], [16.3877, 2.8081, 7.2284], [16.3877, 0.0165, 7.9509], [14.6627, -0.0165, 10.2937], [6.0376, -2.7751, 7.2284], [6.0376, -5.5667, 7.9509], [14.6627, 5.5667, 10.2937], [9.4876, -8.3583, 7.2284], [19.8377, 0.0165, 7.9509], [18.1127, -0.0165, 10.2937], [2.5767, 0.907, 11.8327], [11.2295, -6.4542, 12.6861], [11.2302, -11.0562, 15.4482], [13.1527, -7.3703, 15.6075], [6.0592, 1.0019, 11.7963], [4.2893, 4.5191, 12.6944], [4.1781, 1.7866, 14.6471], [5.2492, 3.8349, 15.7693], [9.4731, -4.6456, 11.7968], [7.7471, -0.9341, 12.7358], [7.6864, -3.9005, 14.7655], [9.016, -1.8256, 15.6081], [9.4741, 0.9717, 11.76], [7.7192, 4.6968, 12.7873], [6.2365, 1.7047, 15.9271], [8.4578, 1.8632, 15.2783], [9.4916, 6.5312, 11.8128], [18.0605, -1.0941, 12.602], [8.1508, 7.6455, 15.2107], [9.9514, 9.192, 15.667], [12.9357, -4.5844, 11.728], [11.2064, -1.0639, 12.6319], [10.5852, -3.587, 15.3565], [12.6278, -2.2881, 15.4749], [12.9334, 0.9328, 11.7776], [11.1769, 4.5277, 12.7167], [11.2253, 1.9101, 14.7198], [9.9196, 3.6643, 15.6385], [12.9193, 6.5058, 11.729], [11.2581, 10.1961, 12.7601], [11.4508, 7.4457, 14.9319], [3.1156, -2.4887, 15.4848], [16.3971, -4.6323, 11.7755], [14.6704, -0.9311, 12.7059], [14.5918, -3.6468, 14.9746], [16.5011, -2.2299, 15.5376], [16.3853, 0.9706, 11.7815], [14.6153, 4.6105, 12.5931], [14.6492, 1.4905, 14.9062], [14.5575, 3.8851, 15.085], [6.0533, -4.648, 11.7799], [4.3488, -1.0848, 12.5366], [5.255, -3.6426, 15.55], [6.6434, -1.782, 15.6558], [9.5032, -10.1694, 11.7685], [7.7536, -6.7179, 12.833], [18.1254, 1.9226, 14.6485], [9.1004, -7.5304, 15.6612], [0.794, 2.4696, 15.5993], [11.2233, -8.3851, 10.9593], [12.7822, -8.3504, 13.2953], [2.8709, -0.2379, 14.2101], [4.3216, 2.7663, 11.0409], [6.1485, 2.8275, 13.4455], [5.8538, -0.0313, 14.0977], [7.7601, -2.8008, 10.9674], [9.4105, -2.7368, 13.2583], [9.4174, -5.5258, 14.227], [7.7138, 2.7946, 10.9875], [9.35, 2.8776, 13.2052], [9.6293, 0.0522, 14.1467], [7.7763, 8.3307, 10.9728], [9.5862, 8.4403, 13.2787], [9.5978, 5.7225, 14.2332], [11.1946, -2.8198, 10.9708], [13.039, -2.669, 13.1544], [13.0465, -5.4769, 14.0495], [11.2109, 2.7743, 11.0028], [13.0331, 2.7661, 13.2818], [12.7494, 0.0014, 14.1946], [11.1995, 8.362, 10.9431], [2.597, -2.7919, 13.1458], [12.8702, 5.573, 14.0276], [14.6794, -2.8095, 10.9106], [16.3002, -2.7074, 13.1884], [5.8021, 5.6715, 14.1374], [14.672, 2.7597, 10.9497], [16.2602, 2.8005, 13.3296], [16.5235, -0.0047, 14.1866], [4.3381, -2.8492, 10.9342], [6.0603, -2.7614, 13.2415], [5.8913, -5.5626, 14.148], [18.1277, 2.7815, 11.0387], [9.7664, -8.3307, 13.3373], [19.5803, 0.0254, 14.0256]]}}}, {"form": 2, "energy, eV": {"r²SCAN": 0.06, "PBEsol": 0.02, "RPBE": 0.0}, "in r²SCAN": {"parts": [{"part": "Si vacancy", "site's depth under the top": 0.0}, {"part": "Si adatom", "height over the top": 0.76, "straight beneath": "Si, 4.6 down", "neighbours": {"Si": "1 at 2.32, 1 at 2.38, 2 at 2.53", "Pd": "1 at 2.66"}}, {"part": "Si adatom", "height over the top": 0.36, "straight beneath": "no atom", "neighbours": {"Si": "1 at 2.29, 1 at 2.34, 1 at 2.39", "Pd": "1 at 2.84"}}], "the parts' distances from each other": [4.06, 7.29, 4.29], "other atoms far off any site, with that distance": [["Si", 1.65], ["Si", 1.38], ["Si", 0.86], ["Si", 0.81], ["Si", 0.71], ["Si", 0.7]], "its vibrations' entropy over form 1's, in k": 3.6, "its share of these defects at 300 °C": 0.9}}, {"form": 3, "energy, eV": {"r²SCAN": 0.21, "PBEsol": 0.22, "RPBE": 0.17}, "in r²SCAN": {"parts": [{"part": "Si adatom", "height over the top": -0.16, "straight beneath": "Pd, 5.1 down", "neighbours": {"Si": "1 at 2.36, 1 at 2.47, 1 at 2.88", "Pd": "1 at 2.38, 1 at 2.45"}}], "other atoms far off any site, with that distance": [["Si"], ["Si", 1.59], ["Si", 1.2], ["Si", 1.04], ["Si", 0.89], ["Si", 0.86], ["Si", 0.63]]}}, {"form": 4, "energy, eV": {"r²SCAN": 0.27, "PBEsol": 0.17, "RPBE": 0.14}, "in r²SCAN": {"parts": [{"part": "Si adatom", "height over the top": 0.01, "straight beneath": "Pd, 4.6 down", "neighbours": {"Si": "1 at 2.28, 2 at 2.36", "Pd": "1 at 2.70, 1 at 2.74"}}], "dumbbell": "Si and Si share Si's site, 2.28 Å apart.", "other atoms far off any site, with that distance": [["Si", 1.85], ["Si", 1.54], ["Si"], ["Si", 1.16], ["Si", 0.89], ["Si", 0.81], ["Si", 0.67], ["Si", 0.61], ["Si", 0.61]]}}, {"form": 5, "energy, eV": {"r²SCAN": 0.38, "PBEsol": 0.0, "RPBE": 0.19}, "in r²SCAN": {"parts": [{"part": "Si adatom", "height over the top": -0.12, "straight beneath": "Pd, 5.2 down", "neighbours": {"Si": "1 at 2.35, 1 at 2.49, 1 at 2.89, 1 at 2.98", "Pd": "1 at 2.42, 1 at 2.46"}}], "other atoms far off any site, with that distance": [["Si"], ["Si", 1.52], ["Si", 1.4], ["Si", 1.15], ["Si", 0.91], ["Si", 0.83], ["Si", 0.63]], "its vibrations' entropy over form 1's, in k": 4.3}}, {"form": 6, "energy, eV": {"r²SCAN": 0.47, "PBEsol": 0.37, "RPBE": 0.37}, "in r²SCAN": {"parts": [{"part": "Si adatom", "height over the top": -0.17, "straight beneath": "Pd, 5.1 down", "neighbours": {"Si": "1 at 2.36, 1 at 2.51, 1 at 2.85", "Pd": "1 at 2.40, 1 at 2.45"}}], "other atoms far off any site, with that distance": [["Si", 1.79], ["Si", 1.71], ["Si"], ["Si", 0.86], ["Si", 0.84], ["Si", 0.81], ["Si", 0.79], ["Si", 0.65]]}}, {"form": 7, "energy, eV": {"r²SCAN": 0.51, "PBEsol": 0.59, "RPBE": 0.45}, "in r²SCAN": {"parts": [{"part": "Si adatom", "height over the top": 0.13, "straight beneath": "Pd, 4.8 down", "neighbours": {"Si": "1 at 2.28, 1 at 2.36, 1 at 2.38", "Pd": "1 at 2.76, 1 at 2.83"}}], "dumbbell": "Si and Si share Si's site, 2.28 Å apart.", "other atoms far off any site, with that distance": [["Si", 1.59], ["Si", 1.43], ["Si", 1.33], ["Si"], ["Si", 0.98], ["Si", 0.7], ["Si", 0.69], ["Si", 0.63], ["Si", 0.61], ["Si", 0.61], ["Si", 0.6]]}}, {"form": 8, "energy, eV": {"r²SCAN": 0.56, "PBEsol": 0.68, "RPBE": 0.57}, "in r²SCAN": {"parts": [{"part": "Si adatom", "height over the top": 0.15, "straight beneath": "Pd, 4.8 down", "neighbours": {"Si": "1 at 2.29, 1 at 2.35, 1 at 2.37", "Pd": "2 at 2.81"}}], "dumbbell": "Si and Si share Si's site, 2.29 Å apart.", "other atoms far off any site, with that distance": [["Si", 1.65], ["Si"], ["Si"], ["Si"], ["Si", 0.9], ["Si", 0.88], ["Si", 0.67], ["Si", 0.64], ["Si", 0.62], ["Si", 0.6]]}}, {"form": 9, "energy, eV": {"r²SCAN": 0.59, "PBEsol": 0.35, "RPBE": 0.43}, "in r²SCAN": {"parts": [{"part": "Si adatom", "height over the top": 0.0, "straight beneath": "Pd, 4.6 down", "neighbours": {"Si": "1 at 2.29, 2 at 2.36", "Pd": "1 at 2.71, 1 at 2.72"}}], "dumbbell": "Si and Si share Si's site, 2.29 Å apart.", "other atoms far off any site, with that distance": [["Si", 1.76], ["Si", 1.6], ["Si"], ["Si", 0.86], ["Si", 0.85], ["Si", 0.79], ["Si", 0.73], ["Si", 0.62], ["Si", 0.6]]}}, {"form": 10, "energy, eV": {"r²SCAN": 0.6, "PBEsol": 0.74, "RPBE": 0.56}, "in r²SCAN": {"parts": [{"part": "Si adatom", "height over the top": -0.17, "straight beneath": "Pd, 5.1 down", "neighbours": {"Si": "1 at 2.36, 1 at 2.49, 1 at 2.86", "Pd": "1 at 2.39, 1 at 2.45"}}], "other atoms far off any site, with that distance": [["Si", 1.84], ["Si", 1.65], ["Si", 1.51], ["Si"], ["Si", 1.05], ["Si", 0.91], ["Si", 0.79], ["Si", 0.65], ["Si", 0.61], ["Si", 0.61]]}}, {"form": 11, "energy, eV": {"r²SCAN": 0.62, "PBEsol": 0.9, "RPBE": 0.56}, "in r²SCAN": {"parts": [{"part": "Si adatom", "height over the top": -0.07, "straight beneath": "Pd, 5.2 down", "neighbours": {"Si": "1 at 2.35, 1 at 2.45, 1 at 2.96", "Pd": "1 at 2.40, 1 at 2.47"}}], "other atoms far off any site, with that distance": [["Si", 1.84], ["Si", 1.52], ["Si", 1.09], ["Si", 1.06], ["Si", 0.99], ["Si", 0.82], ["Si", 0.63], ["Si", 0.63], ["Si", 0.62]]}}, {"form": 12, "energy, eV": {"r²SCAN": 0.67, "PBEsol": 0.16, "RPBE": 0.42}, "in r²SCAN": {"parts": [{"part": "Si adatom", "height over the top": -0.1, "straight beneath": "Pd, 5.2 down", "neighbours": {"Si": "1 at 2.37, 1 at 2.61, 1 at 2.66, 1 at 2.89", "Pd": "2 at 2.47"}}], "other atoms far off any site, with that distance": [["Si", 1.77], ["Si", 1.65], ["Si", 1.59], ["Si", 0.86], ["Si", 0.83], ["Si", 0.75], ["Si", 0.74], ["Si", 0.65], ["Si", 0.6]]}}, {"form": 13, "energy, eV": {"r²SCAN": 0.67, "PBEsol": 0.23, "RPBE": 0.46}, "in r²SCAN": {"parts": [{"part": "Si adatom", "height over the top": -0.03, "straight beneath": "Pd, 5.3 down", "neighbours": {"Si": "1 at 2.37, 2 at 2.61, 1 at 2.97", "Pd": "1 at 2.47, 1 at 2.49"}}], "other atoms far off any site, with that distance": [["Si", 1.65], ["Si", 1.58], ["Si", 0.97], ["Si", 0.82], ["Si", 0.76], ["Si", 0.72], ["Si", 0.65], ["Si", 0.6]]}}, {"form": 14, "energy, eV": {"r²SCAN": 0.76, "PBEsol": 0.26, "RPBE": 0.52}, "in r²SCAN": {"parts": [{"part": "Si adatom", "height over the top": -0.18, "straight beneath": "Pd, 5.1 down", "neighbours": {"Si": "1 at 2.35, 2 at 2.46, 1 at 2.90", "Pd": "1 at 2.42, 1 at 2.44"}}], "other atoms far off any site, with that distance": [["Si", 1.77], ["Si", 1.56], ["Si", 0.96], ["Si", 0.76], ["Si", 0.74], ["Si", 0.69]]}}, {"form": 15, "energy, eV": {"r²SCAN": 0.84, "PBEsol": 0.7, "RPBE": 0.75}, "in r²SCAN": {"parts": [{"part": "Si adatom", "height over the top": 0.68, "straight beneath": "Pd, 6.0 down", "neighbours": {"Si": "1 at 2.38, 1 at 2.46, 1 at 2.57", "Pd": "1 at 2.68, 1 at 2.99"}}], "other atoms far off any site, with that distance": [["Si", 1.61], ["Si", 0.95], ["Si", 0.93], ["Si", 0.78], ["Si", 0.76]]}}, {"form": 16, "energy, eV": {"r²SCAN": 0.91, "PBEsol": 0.52, "RPBE": 0.7}, "in r²SCAN": {"parts": [{"part": "Si adatom", "height over the top": -0.14, "straight beneath": "Pd, 5.2 down", "neighbours": {"Si": "1 at 2.35, 1 at 2.45, 1 at 2.55, 1 at 2.85", "Pd": "1 at 2.42, 1 at 2.46"}}], "other atoms far off any site, with that distance": [["Si", 1.55], ["Si", 1.02], ["Si", 0.87], ["Si", 0.79], ["Si", 0.77], ["Si", 0.7], ["Si", 0.61]]}}, {"form": 17, "energy, eV": {"r²SCAN": 0.95, "PBEsol": 0.91, "RPBE": 0.89}, "in r²SCAN": {"parts": [{"part": "Si adatom", "height over the top": 0.23, "straight beneath": "Pd, 4.8 down", "neighbours": {"Si": "1 at 2.28, 2 at 2.36", "Pd": "2 at 2.83"}}], "dumbbell": "Si and Si share Si's site, 2.28 Å apart.", "other atoms far off any site, with that distance": [["Si", 1.06], ["Si", 0.96], ["Si", 0.96], ["Si", 0.77], ["Si", 0.77], ["Si", 0.65], ["Si", 0.65], ["Si", 0.64], ["Si", 0.64]]}}, {"form": 18, "energy, eV": {"r²SCAN": 0.97, "PBEsol": 0.6, "RPBE": 0.78}, "in r²SCAN": {"parts": [{"part": "Si adatom", "height over the top": -0.18, "straight beneath": "Pd, 5.1 down", "neighbours": {"Si": "1 at 2.37, 2 at 2.50, 1 at 2.85", "Pd": "2 at 2.43"}}], "other atoms far off any site, with that distance": [["Si", 1.47], ["Si", 0.88], ["Si", 0.8], ["Si", 0.79], ["Si", 0.63], ["Si", 0.6]]}}, {"form": 19, "energy, eV": {"r²SCAN": 1.02, "RPBE": 1.03}, "in r²SCAN": {"parts": [{"part": "Si adatom", "height over the top": 0.66, "straight beneath": "Pd, 6.0 down", "neighbours": {"Si": "1 at 2.37, 1 at 2.44, 1 at 2.56", "Pd": "1 at 2.65, 1 at 2.97"}}], "other atoms far off any site, with that distance": [["Si", 1.05], ["Si", 0.94], ["Si", 0.93], ["Si", 0.87], ["Si", 0.7], ["Si", 0.66]]}}, {"form": 20, "energy, eV": {"r²SCAN": 1.12, "PBEsol": 1.02, "RPBE": 1.02}, "in r²SCAN": {"parts": [{"part": "Si adatom", "height over the top": -0.15, "straight beneath": "Pd, 5.1 down", "neighbours": {"Si": "1 at 2.37, 2 at 2.48, 1 at 2.87", "Pd": "2 at 2.43"}}], "other atoms far off any site, with that distance": [["Si", 0.89], ["Si", 0.87], ["Si", 0.87], ["Si", 0.76], ["Si", 0.75]]}}], "hops, with energies likewise": [{"hop": 1, "from form": 3, "to form": 10, "moves": ["Si goes 1.61 Å, from Si's site to off the sites"], "saddle, eV": {"r²SCAN": 0.66, "PBEsol": 0.75, "RPBE": 0.6}}, {"hop": 2, "from form": 3, "to form": 4, "moves": ["Si goes 0.87 Å, from off the sites to Si's site", "Si goes 1.05 Å, from off the sites to Si's site", "Si swings aside and back", "Si goes 1.02 Å", "Si goes 0.95 Å"], "saddle, eV": {"r²SCAN": 0.66, "PBEsol": 0.26, "RPBE": 0.45}}, {"hop": 3, "from form": 12, "to form": 5, "moves": ["Si goes 1.47 Å, from Si's site to off the sites"], "saddle, eV": {"r²SCAN": 0.75, "PBEsol": 0.16, "RPBE": 0.42}}, {"hop": 4, "from form": 4, "to form": 9, "moves": ["Si goes 1.65 Å, from off the sites to Si's site"], "saddle, eV": {"r²SCAN": 0.78, "PBEsol": 0.55, "RPBE": 0.55}}, {"hop": 5, "from form": 12, "to form": 6, "moves": ["Si goes 1.23 Å, from off the sites to Si's site", "Si goes 1.08 Å", "Si goes 1.18 Å, from Si's site to off the sites", "Si goes 1.03 Å"], "saddle, eV": {"r²SCAN": 0.78, "PBEsol": 0.16, "RPBE": 0.48}}, {"hop": 6, "from form": 6, "to form": 14, "moves": ["Si goes 1.04 Å", "Si goes 0.87 Å"], "saddle, eV": {"r²SCAN": 0.88, "PBEsol": 0.33, "RPBE": 0.63}}, {"hop": 7, "from form": 16, "to form": 9, "moves": ["Si goes 1.36 Å, from Si's site to off the sites", "Si goes 1.32 Å", "Si goes 1.21 Å, from off the sites to Si's site", "Si goes 1.1 Å, from Si's site to off the sites"], "saddle, eV": {"r²SCAN": 0.99, "PBEsol": 0.54, "RPBE": 0.78}}, {"hop": 8, "from form": 7, "to form": 8, "moves": ["Si goes 1.1 Å, from Si's site to off the sites", "Si goes 1.01 Å", "Si goes 0.92 Å", "Si goes 0.78 Å, from Si's site to off the sites"], "saddle, eV": {"r²SCAN": 1.01, "PBEsol": 0.97, "RPBE": 0.9}}, {"hop": 9, "from form": 5, "to form": 13, "moves": ["Si goes 2.35 Å, from off the sites to Si's site", "Si goes 1.0 Å, from off the sites to Si's site", "Si goes 1.16 Å, from Si's site to off the sites"], "saddle, eV": {"r²SCAN": 0.99, "PBEsol": 0.45, "RPBE": 0.72}}, {"hop": 10, "from form": 17, "to form": 2, "moves": ["Si goes 2.29 Å, from Si's site to Si's site", "Si goes 1.45 Å", "Si goes 1.11 Å, from Si's site to off the sites", "Si goes 1.05 Å, from Si's site to off the sites"], "saddle, eV": {"r²SCAN": 0.98, "PBEsol": 1.0, "RPBE": 0.91}}, {"hop": 11, "from form": 7, "to form": 11, "moves": ["Si goes 1.89 Å, from Si's site to off the sites", "Si goes 1.63 Å, from Si's site to off the sites", "Si goes 1.01 Å, from off the sites to Si's site"], "saddle, eV": {"r²SCAN": 1.0, "PBEsol": 1.15, "RPBE": 0.87}, "r²SCAN Vineyard prefactor from form 1, THz": 89.0}, {"hop": 12, "from form": 16, "to form": 14, "moves": ["Si goes 1.33 Å, from Si's site to off the sites", "Si goes 1.04 Å, from off the sites to Si's site"], "saddle, eV": {"r²SCAN": 1.13, "PBEsol": 0.62, "RPBE": 0.87}}, {"hop": 13, "from form": 15, "to form": 13, "moves": ["Si goes 1.65 Å, from Si's site to off the sites"], "saddle, eV": {"r²SCAN": 1.13, "PBEsol": 0.7, "RPBE": 0.92}}, {"hop": 14, "from form": 2, "to form": 19, "moves": ["Si goes 2.38 Å, from Si's site to Si's site", "Si goes 1.65 Å, from off the sites to Si's site", "Si goes 1.61 Å", "Si goes 1.46 Å", "Si goes 1.37 Å"], "r²SCAN Vineyard prefactor from form 1, THz": 5800.0}, {"hop": 15, "from form": 18, "to form": 4, "moves": ["Si goes 2.31 Å, from Si's site to off the sites", "Si goes 1.75 Å, from Si's site to off the sites", "Si goes 0.84 Å"], "saddle, eV": {"r²SCAN": 1.23, "PBEsol": 0.74, "RPBE": 0.96}}, {"hop": 16, "from form": 8, "to form": 11, "moves": ["Si goes 1.13 Å, from Si's site to off the sites", "Si goes 2.21 Å, from Si's site to off the sites", "Si goes 2.17 Å, from off the sites to Si's site", "Si goes 1.79 Å, from off the sites to Si's site", "Si goes 1.54 Å, from off the sites to Si's site"], "r²SCAN Vineyard prefactor from form 1, THz": 2000.0}, {"hop": 17, "from form": 7, "to form": 4, "moves": ["Si goes 2.32 Å, from Si's site to off the sites", "Si goes 1.49 Å, from off the sites to Si's site"], "saddle, eV": {"PBEsol": 1.23}}, {"hop": 18, "from form": 8, "to form": 10, "moves": ["Si goes 2.35 Å, from Si's site to off the sites"], "saddle, eV": {"r²SCAN": 1.26, "PBEsol": 1.31, "RPBE": 1.15}}, {"hop": 19, "from form": 20, "to form": 19, "moves": ["Si goes 1.32 Å, from Si's site to off the sites", "Si goes 1.03 Å", "Si goes 0.9 Å"], "saddle, eV": {"PBEsol": 1.11, "RPBE": 1.15}, "r²SCAN Vineyard prefactor from form 1, THz": 11000.0}, {"hop": 20, "from form": 20, "to form": 17, "moves": ["Si goes 1.04 Å, from off the sites to Si's site", "Si goes 1.03 Å, from off the sites to Si's site", "Si goes 0.83 Å"], "saddle, eV": {"r²SCAN": 1.25, "PBEsol": 0.92, "RPBE": 1.1}, "r²SCAN Vineyard prefactor from form 1, THz": 8300.0}], "directions": {"along [010]": {"the hops in one period of r²SCAN's route, each in some orientation and sense": [16, 11, 8], "limiting hop": {"r²SCAN": 16, "PBEsol": 16, "RPBE": 16}, "form 1 isn't on this route, whose barrier from its own lowest form is, in eV": {"r²SCAN": 0.69, "PBEsol": 0.6, "RPBE": 0.62}, "each method's limiting saddle over the plain Si adatom on (001), eV": {"r²SCAN": 0.98, "PBEsol": 0.98, "RPBE": 0.89}, "limiting saddle, in r²SCAN": {"moving atoms": [{"element": "Si", "off the straight line": 0.36, "neighbours": {"Si": "2 at 2.40, 1 at 2.83", "Pd": "1 at 2.47, 1 at 2.68, 1 at 2.84, 1 at 2.89"}, "Bader charge": 0.22}, {"element": "Si", "off the straight line": 0.03, "neighbours": {"Si": "1 at 2.35, 1 at 2.41, 1 at 2.57", "Pd": "1 at 2.51, 1 at 2.63"}, "Bader charge": 0.16}, {"element": "Si", "off the straight line": 0.22, "neighbours": {"Pd": "1 at 2.41, 1 at 2.63", "Si": "1 at 2.41, 1 at 2.50, 1 at 2.83"}, "Bader charge": 0.23}, {"element": "Si", "off the straight line": 0.32, "neighbours": {"Si": "1 at 2.38, 1 at 2.49", "Pd": "1 at 2.46, 1 at 2.63"}, "Bader charge": 0.31}, {"element": "Si", "off the straight line": 0.16, "neighbours": {"Si": "1 at 2.35, 1 at 2.50, 1 at 2.78", "Pd": "1 at 2.54, 1 at 2.61"}, "Bader charge": 0.26}], "structure": {"elements, in order": "Si36Pd36Si49Pd36", "positions": [[11.2126, -6.5655, 6.5], [11.2126, -9.3571, 8.6793], [12.9377, -7.3925, 9.5653], [4.3126, 4.6009, 6.5], [4.3126, 1.8093, 8.6793], [6.0376, 3.7739, 9.5653], [7.7626, -0.9823, 6.5], [7.7626, -3.7739, 8.6793], [9.4876, -1.8093, 9.5653], [7.7626, 4.6009, 6.5], [7.7626, 1.8093, 8.6793], [9.4876, 3.7739, 9.5653], [18.1127, -0.9823, 6.5], [7.7626, 7.3925, 8.6793], [9.4876, 9.3571, 9.5653], [11.2126, -0.9823, 6.5], [11.2126, -3.7739, 8.6793], [12.9377, -1.8093, 9.5653], [11.2126, 4.6009, 6.5], [11.2126, 1.8093, 8.6793], [12.9377, 3.7739, 9.5653], [11.2126, 10.1841, 6.5], [11.2126, 7.3925, 8.6793], [2.5875, -1.8093, 9.5653], [14.6627, -0.9823, 6.5], [14.6627, -3.7739, 8.6793], [16.3877, -1.8093, 9.5653], [14.6627, 4.6009, 6.5], [14.6627, 1.8093, 8.6793], [16.3877, 3.7739, 9.5653], [4.3126, -0.9823, 6.5], [4.3126, -3.7739, 8.6793], [6.0376, -1.8093, 9.5653], [7.7626, -6.5655, 6.5], [18.1127, 1.8093, 8.6793], [9.4876, -7.3925, 9.5653], [12.9377, -8.3583, 7.2284], [2.5875, 0.0165, 7.9509], [0.8625, -0.0165, 10.2937], [6.0376, 2.8081, 7.2284], [6.0376, 0.0165, 7.9509], [4.3126, -0.0165, 10.2937], [9.4876, -2.7751, 7.2284], [9.4876, -5.5667, 7.9509], [7.7626, -5.5997, 10.2937], [9.4876, 2.8081, 7.2284], [9.4876, 0.0165, 7.9509], [7.7626, -0.0165, 10.2937], [9.4876, 8.3913, 7.2284], [9.4876, 5.5997, 7.9509], [7.7626, 5.5667, 10.2937], [12.9377, -2.7751, 7.2284], [12.9377, -5.5667, 7.9509], [11.2126, -5.5997, 10.2937], [12.9377, 2.8081, 7.2284], [12.9377, 0.0165, 7.9509], [11.2126, -0.0165, 10.2937], [2.5875, -2.7751, 7.2284], [12.9377, 5.5997, 7.9509], [11.2126, 5.5667, 10.2937], [16.3877, -2.7751, 7.2284], [6.0376, 5.5997, 7.9509], [14.6627, -5.5997, 10.2937], [16.3877, 2.8081, 7.2284], [16.3877, 0.0165, 7.9509], [14.6627, -0.0165, 10.2937], [6.0376, -2.7751, 7.2284], [6.0376, -5.5667, 7.9509], [14.6627, 5.5667, 10.2937], [9.4876, -8.3583, 7.2284], [19.8377, 0.0165, 7.9509], [18.1127, -0.0165, 10.2937], [2.5829, 0.9503, 11.8447], [11.2143, -6.5136, 12.691], [11.2806, -10.5567, 15.2098], [13.4663, -7.2563, 15.6377], [6.0501, 1.0224, 11.7786], [4.2888, 4.5811, 12.7065], [4.2928, 1.796, 14.7514], [5.5208, 3.8274, 15.7281], [9.4886, -4.6329, 11.7609], [7.7118, -0.9782, 12.6534], [7.6811, -3.8912, 14.7317], [8.9631, -1.9058, 15.6512], [9.4923, 0.9599, 11.7752], [7.7336, 4.6006, 12.6956], [6.9372, 1.9536, 15.5991], [8.9704, 3.4115, 15.4908], [9.4712, 6.5495, 11.7661], [18.0532, -1.048, 12.6223], [7.7439, 7.4872, 14.9136], [9.5448, 8.9512, 15.622], [12.9286, -4.5924, 11.7269], [11.1853, -1.0465, 12.6699], [10.5592, -3.6157, 15.3467], [12.5978, -2.3228, 15.4706], [12.9256, 0.9682, 11.8213], [11.1348, 4.6276, 12.58], [11.0448, 1.5767, 14.9168], [11.317, 3.9266, 15.3189], [12.9569, 6.5238, 11.7674], [11.2408, 10.1591, 12.76], [11.4161, 7.6267, 14.9721], [3.0676, -2.3553, 15.5231], [16.3898, -4.6451, 11.7492], [14.6786, -0.9528, 12.6828], [14.5426, -3.6772, 14.9616], [16.3201, -2.1544, 15.5459], [16.3873, 0.9591, 11.7473], [14.5471, 4.5434, 12.7917], [14.6591, 1.6881, 14.7141], [16.1868, 3.2833, 15.6103], [6.0106, -4.6912, 11.807], [4.4385, -1.0207, 12.5725], [5.0814, -3.7154, 15.4139], [6.5556, -1.8778, 15.6572], [9.4957, -10.2287, 11.8346], [7.7972, -6.6319, 12.6774], [18.1656, 1.9111, 14.9579], [9.3552, -7.4374, 15.6429], [1.1083, 2.7803, 15.9091], [11.2177, -8.3945, 11.0029], [12.7584, -8.3685, 13.4345], [2.8993, -0.1415, 14.1815], [4.2691, 2.7792, 11.0377], [6.032, 2.8809, 13.3324], [6.0313, 0.063, 14.1603], [7.75, -2.8111, 10.9582], [9.4118, -2.7698, 13.2444], [9.448, -5.5111, 14.1844], [7.7763, 2.7804, 11.0169], [9.6172, 2.856, 13.2391], [9.4906, -0.0529, 14.0729], [7.7642, 8.3505, 10.9552], [9.5214, 8.4452, 13.2217], [9.3779, 5.6287, 14.1396], [11.1924, -2.8088, 10.965], [13.0094, -2.6723, 13.1378], [13.018, -5.447, 14.0588], [11.2356, 2.7582, 10.9565], [12.814, 2.7837, 13.4123], [12.8593, -0.0308, 14.1767], [11.2115, 8.3599, 10.9492], [2.6296, -2.735, 13.1688], [12.6264, 5.6498, 14.1254], [14.6801, -2.8053, 10.9156], [16.321, -2.7401, 13.1742], [6.0253, 5.7036, 14.1343], [14.617, 2.7865, 11.0226], [16.4614, 2.8135, 13.2139], [16.4327, -0.0124, 14.1632], [4.3348, -2.8296, 10.9462], [6.0458, -2.7733, 13.2265], [5.9921, -5.6768, 14.1965], [18.1564, 2.7572, 10.9742], [9.5703, -8.3191, 13.3161], [19.5899, -0.0444, 14.2103]]}}}, "across [010]": {"the hops in one period of r²SCAN's route, each in some orientation and sense": [19, 14, 10, 20], "limiting hop": {"r²SCAN": 19, "PBEsol": 14, "RPBE": 14}, "form 1 isn't on this route, whose barrier from its own lowest form is, in eV": {"PBEsol": 1.39}, "each method's limiting saddle over the plain Si adatom on (001), eV": {"RPBE": 1.0}, "limiting saddle, in r²SCAN": {"moving atoms": [{"element": "Si", "off the straight line": 0.2, "neighbours": {"Si": "1 at 2.42, 1 at 2.45, 1 at 3.07", "Pd": "2 at 2.54, 2 at 3.05"}, "Bader charge": 0.14}, {"element": "Si", "off the straight line": 0.08, "neighbours": {"Si": "1 at 2.41, 1 at 2.42", "Pd": "1 at 2.41, 1 at 2.66"}, "Bader charge": 0.29}, {"element": "Si", "off the straight line": 0.17, "neighbours": {"Si": "1 at 2.35, 1 at 2.45, 1 at 3.01", "Pd": "1 at 2.59, 1 at 2.63"}, "Bader charge": 0.25}], "structure": {"elements, in order": "Si36Pd36Si49Pd36", "positions": [[11.2126, -6.5655, 6.5], [11.2126, -9.3571, 8.6793], [12.9377, -7.3925, 9.5653], [4.3126, 4.6009, 6.5], [4.3126, 1.8093, 8.6793], [6.0376, 3.7739, 9.5653], [7.7626, -0.9823, 6.5], [7.7626, -3.7739, 8.6793], [9.4876, -1.8093, 9.5653], [7.7626, 4.6009, 6.5], [7.7626, 1.8093, 8.6793], [9.4876, 3.7739, 9.5653], [18.1127, -0.9823, 6.5], [7.7626, 7.3925, 8.6793], [9.4876, 9.3571, 9.5653], [11.2126, -0.9823, 6.5], [11.2126, -3.7739, 8.6793], [12.9377, -1.8093, 9.5653], [11.2126, 4.6009, 6.5], [11.2126, 1.8093, 8.6793], [12.9377, 3.7739, 9.5653], [11.2126, 10.1841, 6.5], [11.2126, 7.3925, 8.6793], [2.5875, -1.8093, 9.5653], [14.6627, -0.9823, 6.5], [14.6627, -3.7739, 8.6793], [16.3877, -1.8093, 9.5653], [14.6627, 4.6009, 6.5], [14.6627, 1.8093, 8.6793], [16.3877, 3.7739, 9.5653], [4.3126, -0.9823, 6.5], [4.3126, -3.7739, 8.6793], [6.0376, -1.8093, 9.5653], [7.7626, -6.5655, 6.5], [18.1127, 1.8093, 8.6793], [9.4876, -7.3925, 9.5653], [12.9377, -8.3583, 7.2284], [2.5875, 0.0165, 7.9509], [0.8625, -0.0165, 10.2937], [6.0376, 2.8081, 7.2284], [6.0376, 0.0165, 7.9509], [4.3126, -0.0165, 10.2937], [9.4876, -2.7751, 7.2284], [9.4876, -5.5667, 7.9509], [7.7626, -5.5997, 10.2937], [9.4876, 2.8081, 7.2284], [9.4876, 0.0165, 7.9509], [7.7626, -0.0165, 10.2937], [9.4876, 8.3913, 7.2284], [9.4876, 5.5997, 7.9509], [7.7626, 5.5667, 10.2937], [12.9377, -2.7751, 7.2284], [12.9377, -5.5667, 7.9509], [11.2126, -5.5997, 10.2937], [12.9377, 2.8081, 7.2284], [12.9377, 0.0165, 7.9509], [11.2126, -0.0165, 10.2937], [2.5875, -2.7751, 7.2284], [12.9377, 5.5997, 7.9509], [11.2126, 5.5667, 10.2937], [16.3877, -2.7751, 7.2284], [6.0376, 5.5997, 7.9509], [14.6627, -5.5997, 10.2937], [16.3877, 2.8081, 7.2284], [16.3877, 0.0165, 7.9509], [14.6627, -0.0165, 10.2937], [6.0376, -2.7751, 7.2284], [6.0376, -5.5667, 7.9509], [14.6627, 5.5667, 10.2937], [9.4876, -8.3583, 7.2284], [19.8377, 0.0165, 7.9509], [18.1127, -0.0165, 10.2937], [2.604, 0.9698, 11.8064], [11.1565, -6.639, 12.6517], [11.2201, -9.2811, 14.7471], [13.2964, -7.5541, 15.8382], [6.0269, 0.9312, 11.794], [4.3103, 4.6624, 12.7468], [4.4708, 1.8362, 15.0518], [5.9154, 3.7486, 15.751], [9.4849, -4.633, 11.7632], [7.7577, -1.038, 12.7202], [7.7355, -3.7262, 14.9442], [9.5496, -2.2173, 15.5937], [9.4978, 0.9149, 11.776], [7.8403, 4.506, 12.5831], [7.789, 1.5693, 14.6664], [8.902, 3.3918, 15.6559], [9.511, 6.5547, 11.8043], [18.0646, -1.0035, 12.7325], [7.7868, 7.4209, 14.6593], [8.9816, 9.3833, 15.6817], [12.9366, -4.6585, 11.7953], [11.3082, -1.0564, 12.7042], [11.3806, -3.6349, 14.8581], [13.0568, -1.9469, 15.5537], [12.9253, 0.952, 11.7633], [11.1851, 4.6183, 12.7402], [10.7895, 1.8966, 15.2142], [12.7453, 3.2869, 15.564], [12.9284, 6.5059, 11.7981], [11.1795, 10.2105, 12.6512], [10.36, 7.4668, 15.5138], [2.0805, -2.4056, 15.4593], [16.3839, -4.5705, 11.7518], [14.6728, -0.9178, 12.6761], [15.0519, -3.2011, 15.7365], [16.9105, -1.77, 15.6709], [16.3892, 0.9656, 11.753], [14.6689, 4.5332, 12.6882], [14.6135, 1.9129, 14.9039], [16.3742, 3.4667, 15.5553], [6.0355, -4.6273, 11.7708], [4.2435, -1.0001, 12.6746], [4.0977, -3.7569, 14.9536], [5.8909, -2.2701, 15.5777], [9.4852, -10.2039, 11.7383], [7.7579, -6.507, 12.7092], [18.1734, 1.9276, 15.0108], [9.6563, -7.6687, 15.551], [4.3681, 5.645, 15.5346], [11.2513, -8.3972, 10.988], [13.0826, -8.3628, 13.3874], [2.4494, -0.0157, 14.1529], [4.3046, 2.7854, 10.9869], [5.9959, 2.7772, 13.2971], [5.9693, -0.057, 14.1887], [7.7591, -2.8062, 10.9721], [9.5158, -2.7543, 13.2218], [9.5559, -5.5317, 14.1788], [7.7456, 2.7435, 10.9683], [9.5316, 2.7982, 13.2118], [9.5884, -0.0811, 14.1679], [7.7274, 8.3732, 11.0218], [9.5369, 8.4621, 13.2692], [9.3525, 5.5404, 14.2039], [11.2405, -2.8169, 10.9673], [13.0653, -2.74, 13.2205], [12.7086, -5.6066, 14.1293], [11.2093, 2.7838, 10.9492], [12.8713, 2.844, 13.1967], [13.0053, 0.0731, 14.1543], [11.1906, 8.3579, 10.9551], [2.5648, -2.7169, 13.158], [13.0567, 5.5103, 14.1351], [14.6853, -2.8049, 10.9595], [16.2034, -2.7364, 13.387], [6.2776, 5.5893, 13.981], [14.6641, 2.7789, 10.9577], [16.4315, 2.877, 13.1965], [16.383, 0.1423, 14.1412], [4.3063, -2.818, 10.9374], [5.9653, -2.7304, 13.2049], [5.984, -5.5413, 14.1696], [18.1002, 2.7837, 10.9394], [9.4066, -8.3096, 13.1713], [19.8244, 0.1213, 14.1163]]}}}}, "in a cell of 78 sites, which isn't used": {"effective formation energy, eV": {"PBEsol": -1.25, "RPBE": -1.58}, "migration barrier, eV": {"along [010]": {"PBEsol": 0.77, "RPBE": 0.89}, "across [010]": {"PBEsol": 0.99, "RPBE": 1.01}}}, "in a cell of 104 sites, which isn't used": {"effective formation energy, eV": {"PBEsol": -0.97, "RPBE": -1.5}, "migration barrier, eV": {"along [010]": {"PBEsol": 0.64, "RPBE": 0.86}, "across [010]": {"PBEsol": 1.03}}}, "for reference, copper's adatom on (111), calculated alike": {"migration barrier, eV": {"r²SCAN": 0.05, "PBEsol": 0.05, "RPBE": 0.05}, "activation energy, with its formation, eV": {"r²SCAN": 0.94, "PBEsol": 0.99, "RPBE": 0.75}}, "doubts": ["No wider cell was run, for its cost.", "In r²SCAN the Pd vacancy on (001) forms for under 0.15 eV, so in equilibrium this face wouldn't stay as it was cut.", "In r²SCAN the Si vacancy on (001) forms for under 0.15 eV, so in equilibrium this face wouldn't stay as it was cut.", "Some of these results are doubtful; see the notes after them."], "notes_on_the_results": {"doubts": ["The potential's search left paths untried or unsettled that might be lower.", "On the potential it also had a lower form that was too wide, deep or tangled to be followed.", "Its lowest form, or one on its route, disturbs atoms half a cell apart, and so feels its own image. A larger cell could change its energies by more than in our tests. ", "A proposed hop couldn't be followed between DFT's own forms, so a lower route may be missed.", "That may come from the cell, or from a form or route that one search missed.", "In r²SCAN the Pd adatom on (001) forms for under 0.15 eV, so in equilibrium this face wouldn't stay as it was cut.", "In r²SCAN the Si adatom on (001) forms for under 0.15 eV, so in equilibrium this face wouldn't stay as it was cut."]}, "run_times": ["r²SCAN relaxation of the crystal, and its stresses in each functional, in the DFT code (8 atoms): 150 s on 16 vCPUs (AMD EPYC).", "r²SCAN relaxation of the clean face in the DFT code (13 atoms): 15 s on 16 vCPUs (Intel Xeon).", "r²SCAN relaxation, 12 runs (78 to 157 atoms): 28 to 850 s each on 16 vCPUs (AMD EPYC, Intel Xeon).", "r²SCAN single point, with a search for lower electronic states, in the DFT code, 54 runs (78 to 157 atoms): 18 to 50 s each on one H100.", "PBEsol single point, with a search for lower electronic states, in the DFT code, 64 runs (78 to 157 atoms): 178 to 1,015 s each on 16 vCPUs (AMD EPYC, AMD EPYC 9755, Intel Xeon, Intel Xeon 6975P-C).", "RPBE single point, with a search for lower electronic states, in the DFT code, 64 runs (78 to 157 atoms): 173 to 1,086 s each on 16 vCPUs (AMD EPYC, AMD EPYC 9755, Intel Xeon, Intel Xeon 6975P-C).", "r²SCAN vibrations in the DFT code (78 atoms): 2,143 s on 16 vCPUs (Intel Xeon).", "search for forms and paths on a learned potential, 3 runs (79 to 157 atoms): 7,348 to 20,060 s each on 16 vCPUs (AMD EPYC, Intel Xeon).", "r²SCAN single points on proposed structures in the DFT code, 10 runs (79 to 157 atoms): 167 to 531 s each on 16 vCPUs (AMD EPYC, Intel Xeon).", "r²SCAN relaxation, 66 runs (79 to 157 atoms): 10 to 27 s each on one H100.", "r²SCAN climbing-image elastic band in the DFT code, 77 runs (79 to 157 atoms): 23 to 194 s each on one H100.", "r²SCAN climbing-image elastic band in the DFT code, 18 runs (79 to 157 atoms): 387 to 5,729 s each on 16 vCPUs (AMD EPYC, Intel Xeon).", "PBEsol single point, with a search for lower electronic states, in the DFT code, 52 runs (79 to 157 atoms): 13 to 36 s each on one H100.", "RPBE single point, with a search for lower electronic states, in the DFT code, 52 runs (79 to 157 atoms): 13 to 35 s each on one H100.", "r²SCAN vibrations, for some of the atoms, in the DFT code, 30 runs (79 to 157 atoms): 95 to 239 s each on one H100.", "r²SCAN vibrations in the DFT code, 2 runs (104 to 156 atoms): 44 to 80 s each on one H100.", "r²SCAN single points on proposed structures in the DFT code, 21 runs (105 to 157 atoms): 12 to 29 s each on one H100.", "r²SCAN single point, with a search for lower electronic states, in the DFT code, 62 runs (105 to 157 atoms): 397 to 2,366 s each on 16 vCPUs (AMD EPYC, AMD EPYC 9755, Intel Xeon, Intel Xeon 6975P-C).", "r²SCAN vibrations, for some of the atoms, in the DFT code, 14 runs (157 atoms): 5,965 to 24,605 s each on 16 vCPUs (AMD EPYC, AMD EPYC 9755, Intel Xeon, Intel Xeon 6975P-C).", "search for forms and paths on a learned potential (157 atoms): 9,108 s on 32 vCPUs (AMD EPYC)."]}